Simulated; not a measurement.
{"formula": "Sc4Al3", "space_group": "P6/mmm", "property": "optical response and colour of a metal", "method": {"name": "r²SCAN", "program": "dft", "known_error": "In our tests on 21 metals, its reflectance near 633 nm missed the measured one by 4 percentage points in the median, but by 19 to 28 in copper, TiN and AuAl₂, and in an earlier test by 38 in VN."}, "notes": ["The spectrum is that of independent particles, without local fields or spin–orbit coupling. The free electrons' damping isn't calculated, but taken as 0.1 eV. The transitions between bands are smeared by 0.1 eV, and their lifetimes, which would smooth peaks and dips, are left out.", "A reflectance is a flat surface's at normal incidence, and the colour is that of its mirror reflection in daylight. They and ε are means over polarisations. The film is free-standing and has that mean ε, and the sunlight is AM1.5G. The sphere is far smaller than the wavelength, and a value for a range is a mean over photon energy.", "These are the figures of the magnetic order that is given, and can change much with that order. The plasma energy and colour can be far off if the moments are false.", "The lowest plasmon is taken as the first energy at which ε₁ rises through zero with an ε₂ under 2, or under 5 if that zero is sharp. The strongest peak of energy loss can lie far higher. Over 8 eV ε₁ often grazes zero, so the plasmon can be many eV wide, and another zero could have counted. Its energy hasn't been tested against measurement."], "caution": "The crystal's structure or ground state is in some doubt; see the notes after the results.", "values": {"unscreened_plasma_energy_of_free_electrons_eV": 4.13, "least_unscreened_plasma_energy_over_polarisations_eV": 3.92, "polarisation_of_plasmon_and_onset": "none, as they are those of the mean ε", "lowest_plasmon_eV": 14.23, "interband_onset_eV": null, "reflectance_percent": {"450 nm": 58, "550 nm": 59, "633 nm": 59, "650 nm": 59}, "permittivity_at_633_nm": {"ε1": -4.3, "ε2": 22}, "interband_ε2": {"0.5 eV": 29, "0.75 eV": 31, "1 eV": 38, "1.25 eV": 25, "1.5 eV": 22, "2 eV": 21, "3 eV": 6.6, "5 eV": 11}, "plasmonic_quality_−ε1/ε2_at_633_nm": 0.2, "colour_CIELAB": {"L*": 82, "a*": -1, "b*": 2, "C*": 2}, "sunlight_absorbed_by_an_opaque_piece_percent": 40, "daylight_through_a_10_nm_film_percent": 24, "width_of_hyperbolic_range_eV": 0.0, "absorption_of_a_small_sphere_in_water_um2_per_um3": {"400 to 700 nm": 23, "700 to 1350 nm": 5.3}, "mean_interband_ε2_from_800_to_2500_nm": 29}, "structure": {"cell": {"a": 5.47, "c": 5.462}, "sites": [["Sc", "2c", "1/3", "2/3", 0], ["Sc", "2e", 0, 0, 0.2572], ["Al", "3g", 0.5, 0, 0.5]], "relaxed_in": "r²SCAN", "starting_structure": "a calculated one from the Alexandria database"}, "ground_state": {"method": "r²SCAN", "program": "dft", "energy_above_hull_meV_per_atom": 92, "magnetic_order": "ferromagnetic", "kind_of_order_is_decided_in_this_method": false}, "notes_on_the_results": {"notes": ["The free electrons' plasma energy is 4.13 eV (4.2 across c and 3.9 along c). The mean ε₁ first rises through zero at 3.37 eV, but with an ε₂ of 6.8 that is too damped to count as a plasmon. The lowest zero that is sharp, or has little loss, is the plasmon at 14.23 eV.", "Up to 8 eV, the mean ε₂ of the transitions between bands has local peaks of 41 at 0.9 eV and 12 at 5.3 eV. It is already over 1 at 0.3 eV, the lowest energy that is looked at, so no onset is given. A clear window, in which it stays under 1 just above the plasmon, is looked for only where the plasmon lies under 5 eV.", "Between 0.5 and 5 eV, a small sphere of it in water absorbs with its most prominent peak at 3.04 eV, where its cross-section for each volume is 50 μm² per μm³ and ε is −2.4 + 5.7i for the polarisation that absorbs most. The sphere's plasmon needs ε₁ near −3.5 and a small ε₂.", "From 1.06 eV to 1.90 eV, ε₁ is negative for one polarisation and positive for another, and that is the widest of several such stretches. But to count as hyperbolic it has to be larger in size than ε₂ in both, and no such range is 0.05 eV wide. Within that stretch it comes nearest at 1.28 eV, where ε is −9.3 + 28i across c and 7.2 + 23i along c.", "The remaining notes are on the crystal's structure and ground state.", "The magnetic order is undecided, since the lowest states are too close to rank with confidence. DFT often gives a metal weak moments that the real one lacks, so this one's may not be real."]}, "run_times": {"this_property": ["r²SCAN single point with independent-particle optics (7 atoms, 9×9×9 k-mesh, 91 bands, k·p interpolation between the k-points, spin-polarised): 2.2 min on 4 vCPUs (Intel Xeon)."]}}